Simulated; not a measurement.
{"title": "Sb dissolved in Mo₂C", "series": ["Guests in Mo₂C, between the sites", "Guests in Mo₂C, on the C site", "Guests in Mo₂C, on the Mo site", "Sb in conducting carbides, between the sites", "Sb in conducting carbides, on a metal's site", "Sb in conducting carbides, on a non-metal's site"], "method": "Plane-wave PAW DFT in our DFT code, in a neutral periodic cell of the ideal crystal, of fixed size, at 0 K, with no zero-point energy or spin–orbit coupling. The learned potential PET-OMat-S 1.0 proposed starting structures, and gives none of the values. r²SCAN relaxed them with quicker settings: a 2×2×2 k-mesh, a smearing of 0.2 eV, coarser grids, larger cores for a host's late metals, and plane waves that fade out around 390 eV. r²SCAN's energies are single points at those structures, on a 6×6×5 mesh (interpolated from a coarser one) with that cutoff at 450 eV and a search for lower electronic and magnetic states, and are extrapolated from a smearing of 0.1 eV to none. PBEsol, RPBE and optB86b-vdW gave single points on the coarse mesh, with spin only where r²SCAN has moments and with those structures stretched to each one's own lattice, and take r²SCAN's correction for the mesh.", "definitions": "A solution energy is that of putting one guest atom in the crystal, and is positive where that costs energy. The guest comes from rhombohedral Sb. A removed host atom goes to a reservoir at either of two limits. Each is where the host meets that pure element (body-centred cubic Mo; diamond) or, if that comes first, where the other element's vacancies cost nothing. Each method has its own limits, which are named as in r²SCAN. These are outer bounds, which ignore antisites, the host's other compounds and any that the guest would form. A relaxation volume is by how much the defect would swell the crystal at a fixed shape (which the bulk modulus also assumes), from the cell's pressure. The strain energy is roughly what that swelling would take off the solution energy, and hasn't been taken off. A route's highest saddle includes the making of any vacancy, and so is its activation energy in equilibrium, along its easiest direction. Routes and sites that aren't listed aren't compared, and may be lower.", "known_errors": "These solution energies haven't been checked against measurements. Interstitials' barriers in compounds haven't been checked against measurements. In compounds, activation energies were on average 51% off the measured ones, and 9 of 10 were too high. That misses our mark for the values. In tests, a final mesh 1.6 times as dense moved 9 solution energies by 0.03 eV on average (0.9% of their size, and 0.06 eV at most). Cells of twice the size moved 15 solution energies by 0.05 eV on average (1.4% of their size, and 0.19 eV at most). VASP in our DFT code's place moved 9 solution energies by 0.01 eV on average (0.3% of their size, and 0.03 eV at most).", "doubts": ["Some of these results are doubtful; see the notes after them."], "host": {"name": "Mo₂C", "structure": "anti-α-PbO₂ type", "space_group": "Pbcn (60)", "r²SCAN lattice constants, Å": [4.725, 6.052, 5.209], "r²SCAN bulk modulus, GPa": 308, "supercell": "144 sites, at least 12.05 Å from their images", "formation energy, eV per atom": {"r²SCAN": -0.17, "PBEsol": -0.2, "RPBE": -0.18, "optB86b-vdW": -0.19}, "r²SCAN mean Bader charges, e": {"Mo": 0.8, "C": -1.61}, "r²SCAN chemical potentials, in eV from the pure elements'": {"Mo-rich": {"Mo": 0.0, "C": -0.51}, "C-rich": {"Mo": -0.25, "C": 0.0}}}, "sites": {"on the Mo site": {"solution energy, eV": {"against pure Mo": {"r²SCAN": 4.08, "PBEsol": 3.92, "RPBE": 4.0, "optB86b-vdW": 4.0}, "Mo-rich": {"r²SCAN": 4.08, "PBEsol": 3.92, "RPBE": 4.0, "optB86b-vdW": 4.0}, "C-rich": {"r²SCAN": 3.82, "PBEsol": 3.62, "RPBE": 3.72, "optB86b-vdW": 3.72}}, "agreement": "r²SCAN, PBEsol, RPBE and optB86b-vdW put its value against pure Mo from 3.92 to 4.08 eV, a spread of 4% of r²SCAN's value.", "in r²SCAN": {"guest's nearest atoms' distances, Å": {"C": [2.28, 2.31, 2.32], "Mo": [2.78, 2.87, 2.91]}, "guest's Bader charge, e": 0.5, "guest's Bader volume, Å³": 17.1, "guest's moment, μB": 0.0, "relaxation volume, Å³": 5.1, "those distances in the perfect crystal, Å": {"C": [2.1, 2.1, 2.13]}, "guest's distance from the site, Å": 0.11, "largest move of a host atom, Å": 0.24, "strain energy of the fixed cell, eV": 0.01, "atoms around the guest (x y z from it, Å)": "C 1.20 -1.68 -0.96; C -1.39 1.63 -0.87; C -1.39 0.05 1.86; Mo 2.19 1.49 0.85; Mo 2.24 -0.01 -1.79; Mo 2.30 -1.58 0.84; Mo -2.44 -1.49 0.88; Mo -0.15 1.55 -2.60; Mo -2.50 0.07 -1.72; Mo -0.10 -3.04 0.00; Mo -0.11 -1.55 -2.61; Mo -0.14 1.50 2.67; Mo -0.17 -1.55 2.67; Mo -0.18 3.10 0.03; Mo -2.54 1.55 0.90"}}, "on the C site": {"solution energy, eV": {"against pure C": {"r²SCAN": 7.17, "PBEsol": 7.22, "RPBE": 7.14, "optB86b-vdW": 7.09}, "Mo-rich": {"r²SCAN": 6.66, "PBEsol": 6.62, "RPBE": 6.59, "optB86b-vdW": 6.53}, "C-rich": {"r²SCAN": 7.17, "PBEsol": 7.22, "RPBE": 7.14, "optB86b-vdW": 7.09}}, "agreement": "r²SCAN, PBEsol, RPBE and optB86b-vdW put its value against pure C from 7.09 to 7.22 eV, a spread of 2% of r²SCAN's value.", "in r²SCAN": {"guest's nearest atoms' distances, Å": {"Mo": [2.47, 2.48, 2.57, 2.64, 2.66, 3.05, 3.11], "C": [2.75, 3.0, 3.21]}, "guest's Bader charge, e": -0.29, "guest's Bader volume, Å³": 18.7, "guest's moment, μB": 0.0, "relaxation volume, Å³": 18.6, "those distances in the perfect crystal, Å": {"Mo": [2.1, 2.1, 2.1, 2.1, 2.13, 2.13]}, "guest's distance from the site, Å": 1.01, "largest move of a host atom, Å": 1.34, "strain energy of the fixed cell, eV": 0.19, "atoms around the guest (x y z from it, Å)": "Mo 1.07 1.57 -1.58; Mo 0.42 -0.63 2.36; Mo 0.29 -2.45 -0.74; Mo -2.12 0.86 1.31; Mo -2.08 -0.57 -1.55; C -0.80 0.94 -2.46; C 1.65 2.49 0.30; Mo -1.92 -2.08 1.14; Mo 2.73 0.92 1.18; C -0.81 0.96 2.95; Mo 0.42 2.45 2.05; Mo 2.81 -0.63 -1.51; Mo 0.37 -0.63 -3.24; Mo -1.91 2.40 -1.42"}}, "added, as an interstitial": {"solution energy, eV": {"r²SCAN": 7.37, "PBEsol": 7.38, "RPBE": 7.38, "optB86b-vdW": 7.24}, "agreement": "r²SCAN, PBEsol, RPBE and optB86b-vdW put it from 7.24 to 7.38 eV, a spread of 2% of r²SCAN's value.", "in r²SCAN": {"form": "The guest lies off the sites, 1.13 Å from the nearest. Empty or shared sites: C (1.1 Å from the guest), Mo (1.1 Å from the guest). An atom of Mo (2.5 Å from the guest) lies off the sites, 2.16 Å from an atom of C. An atom of C (3.2 Å from the guest) lies off the sites, 2.08 Å from an atom of Mo.", "guest's nearest atoms' distances, Å": {"Mo": [2.46, 2.47, 2.57, 2.72, 2.74, 2.98, 3.1], "C": [2.84, 2.93]}, "guest's Bader charge, e": -0.27, "guest's Bader volume, Å³": 18.7, "guest's moment, μB": 0.0, "relaxation volume, Å³": 23.2, "atoms around the guest (x y z from it, Å)": "Mo 0.90 1.62 -1.62; Mo 0.22 -0.62 2.38; Mo 0.09 -2.45 -0.77; Mo -2.21 0.94 1.28; Mo -2.17 -0.56 -1.58; C -0.97 0.97 -2.48; C 1.47 2.52 0.30; Mo 2.57 0.95 1.17; Mo 2.64 -0.61 -1.51; Mo -2.08 -2.12 1.19; Mo 0.24 2.48 2.04; C -3.17 -0.60 0.26; C -0.96 0.99 2.97; Mo 0.21 -0.60 -3.25; C 1.40 -2.11 -2.35", "strain energy of the fixed cell, eV": 0.29}}}, "compared": {"Mo-rich": {"lowest of these sites": {"r²SCAN": "Mo site", "PBEsol": "Mo site", "RPBE": "Mo site", "optB86b-vdW": "Mo site"}, "each route's highest saddle over the guest on its lowest site, eV": {"as an interstitial": {"r²SCAN": 4.34, "PBEsol": 4.31, "RPBE": 4.25, "optB86b-vdW": 4.12}, "by Mo vacancies": {"r²SCAN": 4.53, "PBEsol": 5.06, "RPBE": 4.46, "optB86b-vdW": 4.81}}, "lowest of these routes": {"r²SCAN": "as an interstitial", "PBEsol": "as an interstitial", "RPBE": "as an interstitial", "optB86b-vdW": "as an interstitial"}}, "C-rich": {"lowest of these sites": {"r²SCAN": "Mo site", "PBEsol": "Mo site", "RPBE": "Mo site", "optB86b-vdW": "Mo site"}, "each route's highest saddle over the guest on its lowest site, eV": {"as an interstitial": {"r²SCAN": 4.59, "PBEsol": 4.61, "RPBE": 4.52, "optB86b-vdW": 4.4}, "by Mo vacancies": {"r²SCAN": 4.28, "PBEsol": 4.75, "RPBE": 4.18, "optB86b-vdW": 4.53}}, "lowest of these routes": {"r²SCAN": "by Mo vacancies", "PBEsol": "as an interstitial", "RPBE": "by Mo vacancies", "optB86b-vdW": "as an interstitial"}}}, "notes_on_the_results": {"doubts": ["The route by Mo vacancies has doubts, which its own record lists."]}, "run_times": ["r²SCAN relaxation of the perfect supercell, in our DFT code (144 atoms): 133 s on 16 vCPUs (AMD EPYC).", "r²SCAN single points at the full cutoff, on the fine mesh with a search for lower electronic states, and on the coarse mesh, in our DFT code (144 atoms): 696 s on 32 vCPUs (AMD EPYC).", "single points in PBEsol, RPBE, optB86b-vdW, in our DFT code (144 atoms): 395 s on 8 vCPUs (AMD EPYC).", "relaxations of a reference crystal or molecule in each functional, in our DFT code, 8 runs (1 to 12 atoms): 5 to 66 s each on 8 vCPUs (AMD EPYC, Intel Xeon).", "a search for single sites' forms with the learned potential PET-OMat-S 1.0, which only proposes structures, 2 runs (144 atoms): 70 to 135 s each on 4 vCPUs (AMD EPYC).", "r²SCAN relaxations of one site, in our DFT code, 2 runs (144 atoms): 219 to 442 s each on 8 vCPUs (AMD EPYC 9755).", "r²SCAN single points at the full cutoff, on the fine mesh with a search for lower electronic states, and on the coarse mesh, in our DFT code, 9 runs (144 to 145 atoms): 40 to 53 s each on one H100.", "single points in PBEsol, RPBE, optB86b-vdW, in our DFT code, 3 runs (144 to 145 atoms): 12 to 46 s each on one H100.", "a search for forms and paths with the learned potential PET-OMat-S 1.0, which only proposes structures (145 atoms): 1,438 s on 8 vCPUs (Intel Xeon).", "a stretch of the search for the lowest path, which is many r²SCAN relaxations and elastic bands, in our DFT code (145 atoms): 659 s on one H100."]}